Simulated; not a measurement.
{"formula": "BiInO4", "space_group": "Cmmm", "property": "vacancy", "of": {"defect": "O vacancy", "charge": 0}, "method": {"name": "r²SCAN supercell, relaxed in a fixed cell", "program": "dft", "known_error": "In 25 pure metals the vacancy's energy was 0.3 eV from the measured one on average and up to 1.1 eV off, and O's in twelve oxides 0.8 eV and up to 1.9; no alloy or metallic compound was checked, and of magnetic compounds only two oxides, whose O vacancies were 0.3 and 0.9 eV too high."}, "notes": ["An element's sites are numbered in the order in which the structure lists them.", "The values leave out spin–orbit coupling."], "caution": "The crystal's structure or ground state is in some doubt; see the notes after the results.", "values": {"formation_energy_with_its_atom_put_in_its_element_eV": null, "element_as": null, "change_of_net_moment_muB": null}, "structure": {"cell": {"a": 6.795, "b": 7.052, "c": 3.347}, "sites": [["Bi", "2a", 0, 0, 0], ["In", "2c", 0.5, 0, 0.5], ["O", "4g", 0.303, 0, 0], ["O", "4j", 0, 0.1907, 0.5]], "relaxed_in": "r²SCAN", "starting_structure": "a calculated one from the Open Quantum Materials Database"}, "ground_state": {"method": "r²SCAN", "program": "dft", "energy_above_hull_meV_per_atom": 27, "magnetic_order": "none"}, "notes_on_the_results": {"notes": ["Its energy isn't settled. It seems to shift the Fermi level of so small a supercell, which can make its energy far too high. In a supercell of 48 atoms that repeats every 9.5 Å, the calculation gave 1.45 eV for the vacancy on O1, against O₂ molecules. A lone vacancy's energy in this crystal may be very different, so nothing here counts as a value. A learned potential (PET-OMat) gave DFT its first guess.", "The remaining notes are on the crystal's structure and ground state.", "The ground state's bands, in r²SCAN, touch or overlap only slightly, and that functional can close a real gap."]}, "run_times": {"this_property": ["The learned potential PET-OMat, relaxations of a supercell with a vacancy (47 atoms, 2 defect positions): 46 s on 16 vCPUs (Intel Xeon).", "r²SCAN relaxation in a fixed cell, 4 runs (3×3×3 k-mesh): from 23 s (48 atoms, 5 steps) to 50 s (47 atoms, 6 steps) on 16 vCPUs (Intel Xeon), summing to 2.5 min.", "r²SCAN single point, 2 runs (6 atoms): 5 s (216 k-points) and 17 s (1,728 k-points) on 4 vCPUs (Intel Xeon).", "r²SCAN single point, 2 runs (47 atoms, 3×3×3 k-mesh): 27 to 41 s each on 4 vCPUs.", "r²SCAN single point (47 atoms, 6×6×6 k-mesh): 68 s on 16 vCPUs (Intel Xeon).", "Together these used 77 vCPU-minutes.", "Its runs, timed or not, include those on the perfect crystal, but not any shared ones behind its element's energy."]}}